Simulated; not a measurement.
{"formula": "KC3O4N3", "space_group": "C2/m", "property": "point defect", "of": {"defect": "interstitial H"}, "method": {"name": "HSE06 supercell at one k-point, with the atoms held where r²SCAN left them after a search in PBEsol, and corrected for its size", "program": "VASP 6.6.1, with our DFT code for the band gap and the permittivities, and pydefect 0.10.1 for the correction", "known_error": "Hydrogen's levels were 0.09 eV from measured ones on average in eight semiconductors."}, "notes": ["Charges from +1 to −1 were calculated, in a supercell of 66 atoms whose images lie 9.7 Å apart. There, at one mean-value k-point, away from Γ, VASP relaxed 16 defect structures with PBEsol, and then, with r²SCAN, the best at each charge that the defect held. A relaxation stops, often at its first step in the second functional, once it is predicted to gain under 4 meV more in the first or 8 meV in the second, and that gain is counted. One that runs out of steps may have up to 50 meV left. The size correction (after Kumagai and Oba) uses a static permittivity of 4.1 to 9.9 by axis.", "Only its likeliest places were calculated, so a lower one may have been missed. Only the nearest neighbours are listed, so longer bonds may be left out.", "The remaining notes are on the crystal's structure and ground state.", "The gap in r²SCAN is typically 20 to 30% too narrow, by our tests."], "values": {"host_band_gap_eV": 1.61, "stable_charges": [1, 0], "transition_levels": [{"charges": "+1/0", "above_valence_band_eV": 0.68, "below_conduction_band_eV": 0.92}]}, "structure": {"cell": {"a": 11.751, "b": 9.658, "c": 5.267, "beta": 112.05}, "sites": [["K", "4i", 0.1654, 0, 0.3703], ["C", "4g", 0, 0.4262, 0], ["C", "8j", 0.081, 0.3893, 0.8661], ["O", "8j", 0.0534, 0.1553, 0.8117], ["O", "8j", 0.1917, 0.2518, 0.6901], ["N", "4i", 0.3708, 0, 0.2082], ["N", "8j", 0.1105, 0.2586, 0.7871]], "relaxed_in": "r²SCAN", "starting_structure": "a measured one from the Crystallography Open Database"}, "ground_state": {"method": "r²SCAN", "program": "our DFT code", "energy_above_hull_meV_per_atom": 700, "magnetic_order": "none"}, "notes_on_the_results": {"notes": ["VASP then ran HSE06 on three of the defect's structures and on the perfect cell, with the atoms held. Those are the states that were stable in r²SCAN or might become so, and the hybrid hasn't tested any other charge. The valence-band top is the perfect cell's highest level, moved by r²SCAN's step from its k-point to the true top, and the gap of 1.6 eV is HSE06's by our DFT code.", "As the Fermi level rises through the gap, the defect's charge goes from +1 to 0. (+1/0) lies 0.68 eV above the valence-band top and 0.92 eV below the conduction-band bottom. No negative state was found to be stable in the gap.", "Counting from the valence-band top, the study from r²SCAN's energies, in the same gap, has (+1/0) at 0.57 eV.", "At a charge of +1, it has 2 O at 1.21 Å. At a charge of 0, with one unpaired electron and 87% of the atoms' spin on four O and three N, it has 1 N at 1.01 Å.", "In r²SCAN the lowest state at a charge of −1 came from the proton's own structure, and lies 0.09 eV below the best from the other starting structures. From +1 to that state the H stays bonded to O, and the highest filled orbital then has its largest share, 8%, on one N."]}, "run_times": {"this_property": ["Our DFT code, r²SCAN single point (22 atoms, 36 k-points): 13 s on 4 vCPUs (Intel Xeon).", "Our DFT code, HSE06 single point with band energies (22 atoms, 75 k-points, bands at 4 k-points): 3.3 min on 16 vCPUs (AMD EPYC).", "Our DFT code, r²SCAN single point with band energies (22 atoms, 75 k-points, bands at 4 k-points): 16 s on 4 vCPUs (Intel Xeon).", "Our DFT code, r²SCAN DFPT Γ-point phonons, permittivity and Born charges with their ground state (22 atoms, 90 k-points, further k-points of its own for the field's response): 1.7 min on 16 vCPUs (AMD EPYC).", "pydefect, finite-size charge corrections, 20 runs: 2 to 4 s each on 4 vCPUs, summing to 44 s.", "Its runs, timed or not, include those on the perfect crystal, and the semilocal search for the defect's structures."]}}